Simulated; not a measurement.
{"formula": "SrMgAsBr", "space_group": "R-3m", "property": "spin–orbit splittings at the band edges", "method": {"name": "r²SCAN with spin–orbit coupling", "program": "dft", "known_error": "In our tests on 11 semiconductors with no atom heavier than tellurium, r²SCAN's split-off energies were typically 5% under the measured ones (in Carrier and Wei, arXiv:cond-mat/0403409), while its gaps are usually too narrow, and its spin splittings have had only one test against measurement (Sakano et al., arXiv:1205.3005)."}, "notes": ["The bands, and so the gap, were made self-consistent with spin–orbit coupling, with no atom moved.", "The crystal has an inversion, which with time reversal keeps every level twofold, so no band's spins are split.", "Coordinates of k are in the reciprocal axes of the conventional cell.", "The remaining notes are on the crystal's structure and ground state.", "The gap in r²SCAN+rVV10 is typically 20 to 30% too narrow, by our tests."], "values": {"r²SCAN_gap_without_the_coupling_eV": 2.25, "r²SCAN_gap_with_the_coupling_eV": 2.16, "valence_top_at": "Γ", "conduction_bottom_at": "zone-boundary point k = (0, 0.5, 1)", "valence_spin_splitting_meV": 0, "valence_spin_splitting_coefficient_α_eV_Å": 0, "conduction_spin_splitting_meV": 0, "conduction_spin_splitting_coefficient_α_eV_Å": 0}, "structure": {"cell": {"a": 4.434, "c": 40.697}, "sites": [["Sr", "6c", 0, 0, 0.0907], ["Mg", "6c", 0, 0, 0.3101], ["As", "6c", 0, 0, 0.3764], ["Br", "6c", 0, 0, 0.2032]], "relaxed_in": "r²SCAN+rVV10", "starting_structure": "a calculated one from the Alexandria database"}, "ground_state": {"method": "r²SCAN+rVV10", "program": "dft", "energy_above_hull_meV_per_atom": 28, "magnetic_order": "none"}, "notes_on_the_results": {"notes": ["Without the coupling, neither edge is a threefold level that lies clear of the other bands, so no split-off energy is given."]}, "run_times": {"this_property": ["r²SCAN single point, 2 runs (8 atoms): 8 s (49 k-points) and 12 s (196 k-points) on 4 vCPUs (Intel Xeon).", "r²SCAN single point with band energies, 2 runs (8 atoms, 49 k-points): 6 s (bands at 14 k-points) and 16 s (bands at 41 k-points) on 4 vCPUs (Intel Xeon).", "r²SCAN+SOC single point with band energies (8 atoms, 49 k-points, with a search for the band edges over many further k-points): 13 s on 16 vCPUs (Intel Xeon).", "Together these used 6.3 vCPU-minutes."]}}